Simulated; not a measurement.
{"property": "binding of a point defect to a dislocation", "host": "BP", "host_structure": "zinc-blende", "dislocation": "30° Shockley partial", "burgers_vector": "1/6⟨112⟩, 1.85 Å long", "line": "⟨110⟩", "glide_plane": "{111}", "core": "B core", "form": "glide set, with its core atoms paired along the line", "defect": "Si in place of B", "series": ["Substitutes for B, and its vacancy, at the 30° Shockley partial (B core) in BP, by defect", "Si in place of B at the dislocations of BP, by dislocation"], "definition": "The defect's energy in the perfect crystal less that at its best place found at the core, each over the same cell without it, so that a positive value means attraction. The defect is defined by the atoms added and removed, and may take any shape. The main value has the Fermi level at the middle of each method's own gap, and on each side the charge that HSE06 makes stable there, among those found. The cores' own bands keep their filling.", "cell": "A periodic cell of 576 atoms, 12.8 Å long along the line, has two straight dislocations of opposite sign, joined by a ribbon of intrinsic stacking fault. Each lies 15 Å from the nearest other, and the cell was strained to cancel its mean stress, except along the line. The two cores are chemically unlike, and can carry opposite charges, which shifts each one's electrostatic potential. One dislocation takes the defect.", "method": "Plane-wave PAW DFT in our DFT code, at 0 K, with no vibrations or spin–orbit coupling. Every run has a cutoff of 330 eV (the middle of its fade, and below the program's default for many elements) and Gaussian smearing of 0.01 eV. r²SCAN relaxed the structures, at its own lattice. The values in HSE06 and a dielectric-dependent r²SCAN hybrid (11.4% exact exchange, which is 1/ε∞ in r²SCAN) are single points on those. Each supercell's energy follows our DFT code's search for lower electronic states, magnetic ones included. The reference is a perfect supercell of 576 atoms with the same length along the line. Forces are under 0.02 eV/Å, at the k-point (¼, ¼, ¼). Charged cells have Kumagai and Oba's correction, with r²SCAN's static permittivity (a mean of 8.8), and the two cells are aligned by the potential at the atoms farthest from the cores. A charge counts only where our own test finds its carriers bound to the defect, and not spread through the cell or along a core. A carrier that only a hybrid's own relaxation would trap is missed.", "search": "At the core the learned potential PET-MAD made 62 relaxations, from unlike sites and from random leaps. At each charge of the main search another learned potential relaxed 40 starts. DFT relaxed 9 structures: the lowest of those and some sites picked for their strain or bonding, and at other charges its own lowest and some with a bond opened. The perfect crystal was searched likewise, with 3 in DFT.", "known_errors": "This kind of calculation missed its small check against measurements. In Si, r²SCAN binds neutral O 44% and neutral B 90% more strongly than measured, and neutral Au 53% more weakly, though measurements average over sites. A weaker check of sites, mostly against images of nitride alloys, passed with 9 of 10: in eight cases in GaN, AlN and diamond (four from one experiment) r²SCAN puts the solute on the observed side of the core, as its size alone would, and in GaN it picks the dislocation that gathers more Al, but not the one that gathers more Mg. Binding energies in other hosts, and the charge levels, are unchecked. In 15 repeats, a cell with 1.8 times the atoms changed r²SCAN's binding by 0.025 eV (3%) on average, and by up to 0.08 eV (20%) for a charged dopant in GaAs. In 5, a longer line changed it by 0.016 eV (1%) on average. In 29 random cases, two searches from different seeds, one twice as wide and neither with exchanges of atoms, gave main values within 0.05 eV in 25. For a vacancy and an interstitial in SiC they differed by 0.6 and 0.7 eV (19 and 66%). In 6 cases the energy at some charge differed by over 0.1 eV, so the other charges and the levels are less sure. On 67 bindings in 14 semiconductors, r²SCAN in VASP differed by 0.024 eV (2%) on average, and at most by 0.18 eV (43%), for Cu in InP. That leaves out five in which VASP ended in another spin state, and those in which it gave no value. In 58 tests of r²SCAN, PBEsol and RPBE on small cells, these settings gave forces within 0.5% of those at 600 eV with the default cores.", "doubts": ["A charged defect's binding here includes the electrostatic potential of a charged line, which depends on the distance to the other core, and in a real crystal on its screening."], "charge": {"at_the_core": 1, "in_the_perfect_crystal": 1}, "binding_energy_eV": {"r²SCAN": 1.08, "HSE06": 1.12, "dielectric-dependent r²SCAN hybrid": 1.1}, "agreement": "All find attraction. They span 0.04 eV, or 4% of their mean size.", "by_charge": {"+1": {"r²SCAN at the core": "1 B + 3 P at 2.05–2.21 Å, 0.0 μB", "r²SCAN in the perfect crystal": "4 P at 2.17 Å, 0.0 μB", "binding_eV": {"r²SCAN": 1.08, "HSE06": 1.12}}, "0": {"r²SCAN at the core": "changes the other dislocation's bonds, probably by passing carriers to it", "r²SCAN in the perfect crystal": "leaves electrons in a band"}, "−1": {"r²SCAN at the core": "changes the other dislocation's bonds, probably by passing carriers to it", "r²SCAN in the perfect crystal": "leaves electrons in a band"}}, "charge_levels": {"about": "Transitions between the charges that count, in eV above the perfect crystal's valence edge, so with no shallow, hydrogen-like ones. HSE06 has only the charges that r²SCAN makes stable, or nearly so, in or near its gap, at the core or in the crystal. The core's are given only within the window in which the clean core stays neutral, as judged by the clean array's bands and by opening a bond to trap two carriers.", "r²SCAN": {"crystal's_gap": 1.42, "in_the_perfect_crystal": "none found", "window": [0.15, 1.15], "at_the_core": "none found", "binding_eV_with_the_Fermi_level_at_the_window's_ends": [1.08, 1.08]}, "HSE06": {"crystal's_gap": 1.96, "in_the_perfect_crystal": "none found", "window": [0.16, 1.69], "at_the_core": "none found", "binding_eV_with_the_Fermi_level_at_the_window's_ends": [1.12, 1.12]}}, "by_place": {"about": "r²SCAN's binding at each unlike place that it relaxed, with the charge +1 there and in the perfect crystal.", "columns": ["x from the core's middle (Å)", "y", "the clean site's volume (% over the crystal's)", "nearest atoms", "binding (eV)"], "rows": [[0.1, 0.6, -3.9, "1 B + 3 P at 2.05–2.21 Å", 1.08], [0.1, 0.6, -3.3, "1 B + 3 P at 2.05–2.20 Å", 1.06], [1.5, -2.2, 6.6, "4 P at 2.19–2.23 Å", 0.83], [-8.2, 8.3, 0.0, "4 P at 2.16–2.17 Å", 0.01, "between the dislocations"], [-0.8, 3.2, -6.2, "4 P at 2.13–2.16 Å", -0.05]]}, "structures_in_r²SCAN": {"about": "Of the main states. Atoms are given in Å from the guest, with z along the line, and at the core y normal to {111}. The crystal's nearest neighbours are 1.96 Å apart. A Löwdin charge depends on its basis, and suits only a comparison of the two places.", "clean_core": {"period_ang": 6.42, "in_6.42_ang_of_line": {"rings_of_3_4_5_or_7_atoms": {"5": 3}, "atoms_without_their_four_usual_neighbours": {"B bonded to 1 B and 3 P": 2}}, "shortest_and_longest_bonds_ang": {"B–P": [1.9, 2.07], "B–B": [1.89, 1.89]}, "least_and_greatest_bond_angle_deg": [88, 128]}, "at_the_core": {"ang_from_the_core's_middle": 0.6, "side": "the extra half-plane's (compressed)", "clean_site's_Voronoi_volume_percent_over_the_crystal's": -3.9, "clean_site's_neighbours": {"B": 1, "P": 3}, "electron's_potential_energy_at_the_clean_site_over_the_far_atoms'_eV": 0.74, "nearest_atoms": "1 B + 3 P at 2.05–2.21 Å", "ang_off_its_site": 0.07, "host_atoms_that_moved_over_0.3_bonds": 0, "Lowdin_charge_e": 0.46, "moment_added_to_the_cell_muB": 0.0, "charge_correction_eV": 0.1, "atoms": ["Si 0.00 0.00 0.00", "B -0.02 0.03 -2.05", "P 1.90 -0.89 0.39", "P 0.00 2.06 0.72", "P -1.76 -0.85 1.03", "B -2.70 -0.15 -0.61", "P -1.73 -0.78 -2.19", "B -0.95 2.64 -0.86", "B 2.71 -0.16 -1.22", "P -0.02 1.92 -2.44", "B 1.48 -2.82 0.10", "B 1.86 2.56 0.60", "P 1.61 -0.79 -2.77", "B 2.58 -0.13 2.09", "P -2.73 1.84 -0.70", "P -0.48 -3.37 -0.21", "B -1.51 -2.78 1.32", "P 2.73 1.84 -1.05"]}, "in_the_perfect_crystal": {"nearest_atoms": "4 P at 2.17 Å", "ang_off_its_site": 0.0, "host_atoms_that_moved_over_0.3_bonds": 0, "Lowdin_charge_e": 0.37, "moment_added_to_the_cell_muB": 0.0, "charge_correction_eV": 0.1, "atoms": ["Si 0.00 0.00 0.00", "P 1.03 -0.72 1.77", "P 1.02 -0.72 -1.77", "P -2.04 -0.72 0.00", "P 0.00 2.17 0.00", "B 0.00 0.00 3.25", "B 0.00 0.00 -3.25", "B -2.82 0.00 1.63", "B -2.82 0.00 -1.63", "B -0.94 2.66 1.63", "B -0.94 2.66 -1.63", "B -1.88 -2.67 0.00", "B 1.89 2.66 0.00", "B 2.83 0.00 -1.62", "B 2.83 0.00 1.62", "B 0.94 -2.67 1.63", "B 0.94 -2.67 -1.63"]}}, "run_times": ["r²SCAN relaxation of the host alone in the dipole's cell, with a search for lower electronic states, in our DFT code (576 atoms): 23 s on one H100.", "a search of a defect's sites and shapes, with the learned potential PET-MAD, 2 runs (576 atoms): 283 to 391 s each on 16 vCPUs (AMD EPYC 9755).", "r²SCAN relaxation of the defect in the dipole's cell, with a search for lower electronic states, in our DFT code, 9 runs (576 atoms): 18 to 63 s each on one H100.", "relaxations with a learned potential, and not DFT, 6 runs (576 atoms): 5 to 10 s each on one shared H100.", "HSE06 single point of the defect in the dipole's cell, with a search for lower electronic states, in our DFT code (576 atoms): 35 s on one H100.", "HSE06 single point of the host alone in the dipole's cell, with a search for lower electronic states, in our DFT code (576 atoms): 33 s on one H100.", "r²SCAN relaxation of carriers that the clean core traps, in the dipole's cell, with a search for lower electronic states, in our DFT code, 2 runs (576 atoms): 23 to 29 s each on one H100.", "dielectric-dependent r²SCAN hybrid single point of the defect in the dipole's cell, with a search for lower electronic states, in our DFT code (576 atoms): 40 s on one H100.", "dielectric-dependent r²SCAN hybrid single point of the host alone in the dipole's cell, with a search for lower electronic states, in our DFT code (576 atoms): 44 s on one H100.", "r²SCAN relaxation of the host alone in the perfect supercell, with a search for lower electronic states, in our DFT code (576 atoms): 20 s on one H100.", "r²SCAN relaxation of the defect in the perfect supercell, with a search for lower electronic states, in our DFT code, 3 runs (576 atoms): 21 to 41 s each on one H100.", "HSE06 single point of the defect in the perfect supercell, with a search for lower electronic states, in our DFT code (576 atoms): 32 s on one H100.", "HSE06 single point of the host alone in the perfect supercell, with a search for lower electronic states, in our DFT code (576 atoms): 32 s on one H100.", "dielectric-dependent r²SCAN hybrid single point of the defect in the perfect supercell, with a search for lower electronic states, in our DFT code (576 atoms): 39 s on one H100.", "dielectric-dependent r²SCAN hybrid single point of the host alone in the perfect supercell, with a search for lower electronic states, in our DFT code (576 atoms): 41 s on one H100."]}